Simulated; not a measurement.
{"material": "amorphous W₇₀Pd₁₈Co₁₂", "nominal_atomic_percent": {"Co": 12.0, "Pd": 18.0, "W": 70.0}, "how_its_cells_were_made": "The learned potential PET-OMat-S 1.0 cooled 6 melts of about 100 atoms (starting temperature 2600 to 3000 K) at 22 to 190 K/ps, with its pressure corrected to DFT's, to 45% of their starting temperature, and then to 300 K in a few ps. VASP, in r²SCAN at one k-point, with collinear spin from a ferromagnetic start, then relaxed each glass's atoms and volume at 0 K. So fast a quench leaves more disorder than a real glass has, and the composition may really crystallise or unmix.", "cell": "Number 1 of 5. One cell's values scatter about the glass's.", "atoms_in_the_cell": {"Co": 12, "Pd": 18, "W": 70}, "structure": {"method": "A learned potential's quench, relaxed in r²SCAN by VASP.", "cubic_cell_side_angstrom": 11.562, "positions_angstrom": {"Co": [[6.52, 7.88, 9.98], [7.28, 4.03, 8.42], [7.01, 5.19, 1.3], [4.01, 2.83, 0.49], [9.06, 3.29, 10.06], [11.17, 4.03, 6.33], [4.2, 4.15, 10.17], [2.51, 1.25, 8.02], [5.15, 7.47, 6.62], [3.55, 5.57, 7.09], [6.13, 2.95, 1.78], [6.71, 9.64, 5.62]], "Pd": [[9.98, 2.16, 4.92], [11.0, 9.65, 10.85], [1.09, 0.25, 9.95], [2.59, 6.02, 9.46], [0.13, 9.93, 3.91], [9.93, 9.21, 1.82], [6.96, 2.18, 6.7], [4.11, 9.87, 6.2], [8.28, 3.1, 3.15], [5.16, 0.41, 7.56], [10.74, 2.67, 2.35], [1.36, 7.58, 11.43], [8.84, 6.59, 2.79], [4.57, 10.85, 2.05], [11.53, 5.36, 1.43], [2.21, 8.32, 4.35], [1.32, 9.7, 1.56], [2.01, 3.05, 10.34]], "W": [[10.34, 7.5, 8.81], [10.18, 7.16, 11.51], [11.17, 5.09, 10.3], [6.54, 4.87, 3.8], [5.42, 5.79, 8.89], [3.49, 7.73, 1.74], [3.71, 4.0, 4.99], [2.02, 5.8, 2.97], [6.14, 9.11, 7.94], [7.11, 1.57, 9.52], [3.84, 1.86, 2.86], [8.41, 4.35, 5.72], [0.05, 8.42, 6.21], [9.78, 0.63, 10.04], [2.29, 0.81, 0.96], [4.96, 8.89, 3.96], [5.89, 4.99, 6.42], [9.61, 4.79, 8.1], [2.72, 5.29, 0.39], [1.51, 10.59, 6.31], [5.91, 10.61, 9.98], [4.71, 3.05, 7.99], [9.92, 6.49, 5.88], [4.04, 8.18, 9.86], [8.16, 5.86, 10.27], [6.38, 3.62, 10.9], [10.37, 11.19, 5.78], [1.27, 8.78, 8.99], [4.18, 6.49, 4.55], [8.88, 9.0, 6.92], [1.22, 3.27, 4.41], [9.15, 4.45, 0.73], [5.26, 6.27, 11.52], [6.09, 7.11, 2.52], [3.11, 1.33, 5.6], [5.34, 11.55, 4.57], [2.73, 10.81, 3.79], [0.46, 1.55, 6.5], [6.92, 0.74, 2.54], [5.51, 9.06, 0.54], [2.62, 7.82, 7.02], [1.77, 3.2, 1.72], [1.33, 5.82, 5.44], [3.97, 1.28, 9.99], [7.23, 7.19, 5.09], [2.12, 3.6, 7.19], [3.17, 10.18, 11.24], [7.8, 7.9, 0.59], [7.92, 0.1, 5.15], [9.41, 1.92, 7.64], [0.83, 0.9, 3.57], [0.59, 5.9, 7.88], [9.26, 8.96, 4.4], [11.12, 0.12, 0.96], [10.6, 4.77, 3.97], [11.28, 2.46, 11.44], [7.67, 6.75, 7.76], [5.64, 0.87, 0.27], [3.27, 10.39, 8.65], [7.88, 11.23, 7.81], [8.12, 10.83, 0.32], [9.56, 0.19, 3.05], [10.85, 10.49, 8.23], [8.51, 1.85, 0.65], [7.26, 9.69, 2.86], [8.55, 9.26, 9.7], [4.43, 4.71, 2.24], [5.84, 2.49, 4.48], [11.52, 2.86, 8.78], [11.4, 7.3, 3.49]]}}, "density": {"method": "The volume that VASP's r²SCAN gave after the learned potential's quench.", "known_error": "Against 31 measured amorphous metals it was 3% high on average, and its root-mean-square error in a change was 9%.", "g_per_cm3": 16.6}}